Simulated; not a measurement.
{"formula": "Gd2Co7", "space_group": "R-3m", "property": "plasma frequency and Fermi velocity", "method": {"name": "r²SCAN", "program": "The DFT code and BoltzTraP2 26.3.1", "known_error": "In our tests on 28 metals, its plasma frequencies missed the measured ones by 13% in the median and were mostly too high, most of all in the magnets Fe and FeSn, at 1.7 and 2.6 times the measured."}, "notes": ["BoltzTraP2 interpolated the bands from 728 irreducible k-points. The sums over the Fermi surface are at 300 K, without spin–orbit coupling. The plasma frequency is Drude's, unscreened. All electrons are taken to have one mean free path λ, which isn't calculated. Correlations that make electrons heavier are left out.", "These are the figures of the magnetic order that is given, and can change much with that order.", "The remaining notes are on the crystal's structure and ground state.", "r²SCAN puts the magnetic metals Cr, Fe and Co too low in energy beside many of their compounds, so one that has been made can seem unstable, most of all where that element is among its competing phases.", "r²SCAN can give a metal moments that are too large, or that the real one lacks, and can choose the wrong order."], "caution": "The crystal's structure or ground state is in some doubt; see the notes after the results.", "structure": {"cell": {"a": 5.038, "c": 35.711}, "sites": [["Gd", "6c", 0, 0, 0.3505], ["Gd", "6c", 0, 0, 0.4482], ["Co", "3a", 0, 0, 0], ["Co", "6c", 0, 0, 0.115], ["Co", "6c", 0, 0, 0.2236], ["Co", "9d", 0.5, 0, 0.5], ["Co", "18h", 0.1729, 0.8271, 0.7253]], "relaxed_in": "r²SCAN", "starting_structure": "a measured one from the Crystallography Open Database"}, "values": {"plasma_frequency_eV": 2.63, "rms_fermi_velocity_1e5_m_per_s": 1.94, "resistivity_times_mean_free_path_1e-16_ohm_m2": 21.1, "lowest_plasma_frequency_eV": 2.48, "highest_plasma_frequency_eV": 2.7, "resistivity_times_mean_free_path_along_best_axis_1e-16_ohm_m2": 19.5, "resistivity_times_mean_free_path_along_worst_axis_1e-16_ohm_m2": 25.2, "spin_polarisation_of_current_percent": -67}, "ground_state": {"method": "r²SCAN", "program": "dft", "energy_above_hull_meV_per_atom": 2, "magnetic_order": "ferrimagnetic"}, "notes_on_the_results": {"notes": ["The plasma frequency is 2.70 eV in the ab plane and 2.48 along c, with a root mean square of 2.63.", "The resistivity times λ is 19.5 × 10⁻¹⁶ Ω m² in the ab plane and 25.2 along c, with a harmonic mean of 21.1.", "The mean plasma frequency is 1.08 eV for the majority spin and 2.40 eV for the minority spin, which add in squares. In these sums the two spins have 0.86 and 0.15 states per eV and atom, with root-mean-square velocities of 0.86 and 4.55 × 10⁵ m/s. With one relaxation time, the current's spin polarisation is 67%, in favour of the minority spin.", "The remaining notes are on the crystal's structure and ground state.", "Learned potentials relaxed some other structures of this formula and put them higher, and DFT didn't calculate them, so one may still be lower."]}, "run_times": {"this_property": ["r²SCAN single point with band energies, 14 runs (18 atoms, 432 k-points, spin-polarised): from 28 s (bands at 48 k-points) to 2.8 min (bands at 182 k-points) on 16 vCPUs, summing to 15 min.", "BoltzTraP2, band interpolation and Boltzmann transport, 4 runs (18 atoms): from 8 s (32 bands, 48 irreducible k-points) to 13 s (31 bands, 728 irreducible k-points) on 4 vCPUs (AMD EPYC), summing to 39 s.", "Together these used 4.1 vCPU-hours."]}}